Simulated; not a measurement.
{"formula": "MgZnO2", "space_group": "Pna2_1", "property": "lattice thermal conductivity", "of": {"temperature_K": 300}, "method": {"name": "the phonons' Boltzmann equation with three-phonon, four-phonon and isotope scattering, and wave-like tunnelling between branches, on forces from r²SCAN", "program": "The DFT code, phono3py 4.13 and FourPhonon 1.3, with our own scripts for the force constants", "known_error": "In our test of r²SCAN near 300 K on 44 crystals that are bonded in three dimensions, it lay typically 13% above single crystals' measured values and 50% above polycrystals', and one in ten was off by a factor of 2."}, "notes": ["Mg and Zn are ordered here on sites with like surroundings, over which a real sample may mix them at random. The conductivity is the ordered model's. Scattering by disorder is left out, so the disordered alloy's may be several times lower, above all where it mixes unlike masses.", "The conductivity is a mean over directions, for the perfect lattice as it is at 0 K, whether or not that survives to this temperature.", "The force constants were fitted to the forces in 86 randomly displaced supercells, with Born charges found by perturbation theory with r²SCAN.", "The strongest bonds set the cubic forces' share, which says little of a loosely held atom.", "The carriers' medians are weighted by the heat that each mode carries, and that of the free path needn't be the product of the other two. These medians follow whichever modes still carry the heat, so more scattering can raise them.", "Branches are counted from the lowest at each wavevector.", "The phonons' mesh has 441 wavevectors, and a listed mode's share of the heat is that of all its equivalent wavevectors together. The modes nearest Γ also stand for the longer waves that the mesh misses, so their shares, and those of the lowest frequencies, depend on the mesh.", "Tunnelling between branches is in the conductivity, and is left out of the shares of the heat and of the medians.", "The grains' walls are taken to scatter every phonon. The values by axis within one grain have the bulk crystal's tunnelling.", "An element's sites are numbered in the order in which the structure lists them.", "Wavevectors q are in the reciprocal axes of the conventional cell.", "The remaining notes are on the crystal's structure and ground state.", "The gap in r²SCAN is typically 20 to 30% too narrow, by our tests."], "values": {"conductivity_W_per_m_K": 25, "conductivity_by_axis_W_per_m_K": {"a": 24, "b": 24, "c": 28}, "isotopically_pure_conductivity_W_per_m_K": 27, "conductivity_in_100_nm_grains_W_per_m_K": 11, "conductivity_by_axis_within_one_100_nm_grain_W_per_m_K": {"a": 10, "b": 10, "c": 14}, "frequency_below_which_heat_is_carried_in_100_nm_grains_cm-1": {"50%": 97, "90%": 233}, "percent_of_heat_by_the_lowest_three_branches_in_100_nm_grains": 60, "lattice_thermal_diffusivity_mm2_per_s": 9.5, "isochoric_heat_capacity_MJ_per_m3_K": 2.68, "heat_carriers": {"median_free_path_nm": 150, "median_speed_km_per_s": 3.2, "median_lifetime_ps": 40, "percent_of_heat_capacity_that_carries_half_the_heat": 0.92}, "frequency_below_which_heat_is_carried_cm-1": {"50%": 69, "90%": 155}, "percent_of_heat_by_frequency_cm-1": {"0 to 50": 25, "50 to 75": 34, "75 to 100": 17, "100 to 125": 9, "125 to 150": 4, "150 to 175": 3, "175 to 200": 1, "200 to 225": 2, "225 to 250": 1, "over 250": 4}, "percent_of_heat_by_branch": {"1": 29, "2": 29, "3": 22, "4": 3, "5": 2, "6": 1, "7 to 48": 14}, "modes_that_carry_the_most_heat": [{"branch": 3, "at": "q = (0, 1/7, 0)", "equivalent_wavevectors": 2, "frequency_cm-1": 50, "speed_km_per_s": 6.7, "lifetime_ps": 110, "percent_of_heat": 3.5}, {"branch": 3, "at": "q = (1/7, 0, 0)", "equivalent_wavevectors": 2, "frequency_cm-1": 58, "speed_km_per_s": 6.7, "lifetime_ps": 80, "percent_of_heat": 2.9}, {"branch": 3, "at": "q = (0, 1/7, 1/9)", "equivalent_wavevectors": 4, "frequency_cm-1": 68, "speed_km_per_s": 6.4, "lifetime_ps": 52, "percent_of_heat": 2.6}, {"branch": 2, "at": "q = (1/7, 1/7, 1/9)", "equivalent_wavevectors": 8, "frequency_cm-1": 44, "speed_km_per_s": 3.3, "lifetime_ps": 98, "percent_of_heat": 2.4}, {"branch": 3, "at": "q = (0, 0, 1/9)", "equivalent_wavevectors": 2, "frequency_cm-1": 52, "speed_km_per_s": 7.0, "lifetime_ps": 67, "percent_of_heat": 2.2}, {"branch": 3, "at": "q = (1/7, 1/7, 1/9)", "equivalent_wavevectors": 8, "frequency_cm-1": 89, "speed_km_per_s": 6.2, "lifetime_ps": 25, "percent_of_heat": 2.2}, {"branch": 3, "at": "q = (1/7, 1/7, 0)", "equivalent_wavevectors": 4, "frequency_cm-1": 75, "speed_km_per_s": 6.3, "lifetime_ps": 40, "percent_of_heat": 2.1}, {"branch": 3, "at": "q = (1/7, 0, 1/9)", "equivalent_wavevectors": 4, "frequency_cm-1": 73, "speed_km_per_s": 6.4, "lifetime_ps": 37, "percent_of_heat": 2.0}], "heat_capacity_weighted_anharmonic_linewidth_percent_of_frequency": 0.87, "cubic_forces_at_classical_thermal_displacements_percent_of_harmonic": 20, "four_phonon_percent_of_heat_carrying_phonons_scattering": 5, "tunnelling_percent_of_conductivity": 1}, "structure": {"cell": {"a": 5.644, "b": 6.494, "c": 5.154}, "sites": [["Mg", "4a", 0.0863, 0.1249, 0], ["Zn", "4a", 0.0825, 0.6251, -0.0002], ["O", "4a", 0.083, 0.1232, 0.6164], ["O", "4a", 0.0825, 0.6267, 0.6142]], "relaxed_in": "r²SCAN", "starting_structure": "a calculated one from the Alexandria database"}, "ground_state": {"method": "r²SCAN", "program": "dft", "energy_above_hull_meV_per_atom": 52, "magnetic_order": "none"}, "notes_on_the_results": {"notes": ["The conductivity would be 6% higher without four-phonon scattering, and 1% lower in the relaxation-time approximation.", "Our own correction for the longest sound waves, which phono3py's mesh samples poorly, gives 15% of the conductivity.", "By the fitted force constants, the lowest optical mode at Γ is 108 cm⁻¹, moving the atoms mostly along b, with 67% of its kinetic energy on Zn, 19% on O and 14% on Mg; and the lowest mode of the waves that double the cell, at q = (1/2, 0, 0), is 81 cm⁻¹, moving the atoms mostly along b, with 63% of its kinetic energy on Zn, 22% on O (11% on O2 and 10% on O1) and 15% on Mg.", "A separate calculation of its harmonic spectrum, by frozen waves, found no imaginary mode at its own wavevectors."]}, "run_times": {"this_property": ["Drawing of randomly displaced supercells: 2 s on 4 vCPUs (AMD EPYC).", "r²SCAN single point, 62 runs: from 7 s (80 atoms, 4 k-points) to 15 s (80 atoms, 6 k-points) on 16 vCPUs (AMD EPYC), summing to 11 min.", "r²SCAN single point, 28 runs: from 13 s (48 atoms, 4 k-points) to 24 s (80 atoms, 3 k-points) on 4 vCPUs (AMD EPYC), summing to 8.0 min.", "r²SCAN DFPT permittivity and Born charges with their ground state (16 atoms, 96 k-points, further k-points of its own for the field's response): 23 s on 16 vCPUs (AMD EPYC).", "phono3py and FourPhonon, phonon Boltzmann transport with three-phonon scattering and randomly sampled four-phonon processes, after a fit of force constants to given forces (16 atoms, 441 three-phonon q-points): 5.8 min on 16 vCPUs (Intel Xeon).", "Together these used 5.1 vCPU-hours."]}}